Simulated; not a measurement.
{"title": "On CaF₂(111), SiHCl(CH₃)₂ hands one Cl to one Ca atom, and leaves with one of the surface's halogen atoms", "sort": "barrier of a ligand exchange", "process": "A model of a step in thermal atomic layer etching. Materials and reagents are varied systematically, so this pair needn't be a known or workable etch.", "equation": "F* + SiHCl(CH₃)₂ → Cl* + SiHF(CH₃)₂", "notation": "A star marks what is bound to the surface. Each gas is the one written molecule, though some would condense or form dimers, as those of Al and Ga do strongly.", "surface": "CaF₂(111). The reacting atom is one of the top Ca atoms, chosen for its low coordination. It starts with 7 F as neighbours, of which no F is terminal. Only paths that hand the ligand to that atom were searched.", "series": [{"series": "On fluorides and fluorinated surfaces, SiHCl(CH₃)₂ hands one Cl to a metal atom, and leaves with one of the surface's halogen atoms", "what_changes": "the surface", "here": "CaF₂(111)"}, {"series": "On the (111) face of a fluorite difluoride, SiHCl(CH₃)₂ hands one Cl to a metal atom, and leaves with one of the surface's halogen atoms", "what_changes": "the compound", "here": "CaF₂"}, {"series": "On CaF₂(111), a reagent hands one Cl to one Ca atom, and leaves with one of the surface's halogen atoms", "what_changes": "the reagent", "here": "SiHCl(CH₃)₂"}, {"series": "On CaF₂(111), a compound of Si hands one Cl to one Ca atom, and leaves with one of the surface's halogen atoms", "what_changes": "the ligands that stay", "here": "SiHCl(CH₃)₂"}], "method": {"slab": "The slab was cut from the crystal, at r²SCAN+rVV10's lattice, as a stoichiometric and nonpolar one whose ending the learned potential PET-MAD chose. Both its sides were relaxed in r²SCAN+rVV10 before its lowest atoms were held. For this record DFT relaxed all but the 24 held atoms of the slab's 108 (Ca₃₆F₇₂), in a periodic cell of 13.27 by 13.27 Å at 60° (1.52 nm²) that is 25 Å high.", "dft": "Plane-wave PAW DFT, with a cutoff of 570 eV (around which the plane waves fade out), the Γ point alone, Gaussian smearing of 0.02 eV and a dipole correction. Each gas is one molecule in a box, at the same cutoff. Structures were converged on r²SCAN+rVV10's own forces, to 0.03 eV/Å unless a doubt says otherwise, by our optimiser, in which a learned potential only chooses the next point. Each energy is then a single point with a search for lower electronic states, magnetic ones included. The values in HSE06-D3(BJ), rev-vdW-DF2, RPBE and ωB97M-V are such single points on r²SCAN+rVV10's structures, and not those methods' own minima or saddles. RPBE has no dispersion term, so can put a state that dispersion binds, as it does a large adsorbed molecule, far too high.", "search": "Paths were searched with the potential PET-MAD (PET-MAD-S 1.6, learned from r²SCAN without spin), with D3(BJ) added. From 16 choices of reacting atoms it relaxed 199 poses with the bonds half made, tried to climb from 33 of them to saddles, and drove the bonds from 20 other starts, and found 30 paths, repeats included. The choices were of these sorts: Si goes to a bridging F of the same Ca atom; Si goes to a bridging F that isn't bonded to that Ca atom. 4 of the lowest paths were then tried in DFT. The record gives one that runs downhill from the gas if there is one, and otherwise the lowest, preferring those without side reactions. Each saddle has a negative curvature in DFT, and was followed down on both sides. A lower path, or another reaction altogether, may exist. Any barrier between the gas and the path's start wasn't searched for in DFT. Where a path's products lie above its saddle, it was ranked mostly by their energy in the potential. The potential also searched for deeper bound states, from about 30 starts in which the ligand had already passed. In r²SCAN+rVV10, none had a rise to the products over 0.1 eV above the path's largest.", "zero_point_terms": "They are harmonic, from the vibrations of 15 atoms at and around the reacting bonds, with all the others held.", "warnings": "The optimiser's points go through the program's interface for dynamics, which can warn of a trajectory's energy whenever the search jumps to an unrelated structure. A real change of electronic state at a given structure shows against its single point, and is then listed as a doubt."}, "known_errors": ["This sort missed our check against the temperatures at which chlorosilanes begin to exchange Cl for F on fluoride powders, which tests only an order. Over 14 cases, the path's highest point over the free reagent in r²SCAN+rVV10 put 16 of 22 like pairs (73%) in the measured order, where the mark was 75% and chance gives 50%. No other reagent or sort of surface was tested. Si(CH₃)₄, which doesn't react, lay above SiCl₄ on 5 of the 5 fluorides that have both values, where the mark was 5 of 6. No single step's measured barrier was found.", "A search with twice the effort and another seed led DFT to a highest saddle or a product over 0.1 eV lower in 8 of 28 repeated cases (by up to 1.19 eV), and to another sort of outcome in 3. On bare oxides alone, it found a lower one in 4 of 7. A finer k-mesh changed 14 cases' energies by 0.003 eV on average (0.4% of their mean size), and by at most 0.01.", "Molecules and crystals passed our check of the changes between like cases, against measured or tabulated enthalpies, which include the vibrations that these energies lack. r²SCAN+rVV10's mean errors, with their shares of the enthalpies' mean size, were 0.17 eV (5%) for 19 sublimations of halides, 0.10 eV (9%) for 13 gaseous dimers and adducts, 0.31 eV (33%) for 9 gas reactions that each exchange two to four F for Cl (half of it from InF₃ alone) and 0.33 eV (35%) for 4 reactions that form gaseous acetylacetonates. In the first two groups its values mostly lie above the enthalpies. On r²SCAN+rVV10's structures the four shares were 4, 8, 50 and 52% in HSE06-D3(BJ); 11, 10, 39 and 46% in rev-vdW-DF2; 43, 42, 41 and 53% in RPBE; 4, 5, 35 and 24% in ωB97M-V.", "Energies are electronic ones, extrapolated to no smearing, with no zero-point, thermal or entropy terms and no spin–orbit coupling. They hold for this slab and coverage, and the slab's size wasn't varied for this case."], "doubts": ["Some of these results are doubtful; see the notes after them."], "reacting_bonds": {"site_and_mechanism": "Si goes to a bridging F of the same Ca atom", "bonds_to_form": ["Cl111–Ca16", "Si109–F87"], "bonds_to_break": ["Si109–Cl111"], "bonds_free_to_break_or_stay": ["F87–Ca16"]}, "outcome": "One saddle was found on the path.", "values": [{"quantity": "barrier", "definition": "The energy of the saddle less that of the path's start.", "eV": {"r²SCAN+rVV10": 0.56, "HSE06-D3(BJ)": 0.56, "rev-vdW-DF2": 0.63, "RPBE": 0.92, "ωB97M-V": 0.61}, "agreement": "The slab's 4 methods with dispersion span 0.07 eV, or 12% of r²SCAN+rVV10's value.", "zero_point_term_to_add_eV": {"r²SCAN+rVV10": 0.02}}, {"quantity": "saddle's energy from the gas", "definition": "The energy of the saddle less that of the reactants apart. It's negative where the saddle lies below the gas's level.", "eV": {"r²SCAN+rVV10": 0.14, "HSE06-D3(BJ)": 0.03, "rev-vdW-DF2": 0.3, "RPBE": 1.13, "ωB97M-V": 0.2}, "agreement": "The slab's 4 methods with dispersion agree on the sign, and span 0.27 eV, or 193% of r²SCAN+rVV10's value. RPBE, without dispersion, has the same sign as r²SCAN+rVV10.", "zero_point_term_to_add_eV": {"r²SCAN+rVV10": 0.04}}, {"quantity": "reverse barrier", "definition": "The energy of the saddle less that of the path's end.", "eV": {"r²SCAN+rVV10": 1.18, "HSE06-D3(BJ)": 1.16, "rev-vdW-DF2": 1.12, "RPBE": 1.26, "ωB97M-V": 1.23}, "agreement": "The slab's 4 methods with dispersion span 0.11 eV, or 9% of r²SCAN+rVV10's value.", "zero_point_term_to_add_eV": {"r²SCAN+rVV10": 0.0}}, {"quantity": "largest rise", "definition": "Each method's own largest rise from one state to a later one, between the reactants and the products, among the states that it calculated. In r²SCAN+rVV10 it's from the path's start to the saddle.", "eV": {"r²SCAN+rVV10": 0.56, "HSE06-D3(BJ)": 0.56, "rev-vdW-DF2": 0.63, "RPBE": 1.13, "ωB97M-V": 0.61}, "agreement": "The slab's 4 methods with dispersion span 0.07 eV, or 12% of r²SCAN+rVV10's value.", "zero_point_term_to_add_eV": {"r²SCAN+rVV10": 0.02}}, {"quantity": "adsorption energy", "definition": "The energy of the path's start less that of the reactants apart. It's negative where the gas binds, before it reacts. Only places near the reacting sites were searched.", "eV": {"r²SCAN+rVV10": -0.42, "HSE06-D3(BJ)": -0.53, "rev-vdW-DF2": -0.33, "RPBE": 0.21, "ωB97M-V": -0.42}, "agreement": "The slab's 4 methods with dispersion agree on the sign, and span 0.20 eV, or 48% of r²SCAN+rVV10's value. RPBE, without dispersion, has the opposite sign to r²SCAN+rVV10.", "zero_point_term_to_add_eV": {"r²SCAN+rVV10": 0.02}}, {"quantity": "reaction energy", "definition": "The energy of the products apart less that of the reactants apart. It's negative where the step releases energy. The surface after was relaxed from this path's end, and may not be in its lowest form.", "eV": {"r²SCAN+rVV10": -0.58, "HSE06-D3(BJ)": -0.63, "rev-vdW-DF2": -0.47, "RPBE": -0.32, "ωB97M-V": -0.58}, "agreement": "The slab's 4 methods with dispersion agree on the sign, and span 0.16 eV, or 28% of r²SCAN+rVV10's value. RPBE, without dispersion, has the same sign as r²SCAN+rVV10.", "zero_point_term_to_add_eV": {"r²SCAN+rVV10": 0.01}}, {"quantity": "reaction energy before anything leaves", "definition": "The energy of the path's end less that of the reactants apart.", "eV": {"r²SCAN+rVV10": -1.04, "HSE06-D3(BJ)": -1.13, "rev-vdW-DF2": -0.82, "RPBE": -0.13, "ωB97M-V": -1.03}, "agreement": "The slab's 4 methods with dispersion agree on the sign, and span 0.31 eV, or 30% of r²SCAN+rVV10's value. RPBE, without dispersion, has the same sign as r²SCAN+rVV10.", "zero_point_term_to_add_eV": {"r²SCAN+rVV10": 0.04}}, {"quantity": "desorption energy of what leaves", "definition": "The energy of the products apart less that of the path's end. It includes the surface's relaxation afterwards, and no barrier to it was searched for.", "eV": {"r²SCAN+rVV10": 0.46, "HSE06-D3(BJ)": 0.5, "rev-vdW-DF2": 0.35, "RPBE": -0.19, "ωB97M-V": 0.45}, "agreement": "The slab's 4 methods with dispersion agree on the sign, and span 0.15 eV, or 33% of r²SCAN+rVV10's value. RPBE, without dispersion, has the opposite sign to r²SCAN+rVV10.", "zero_point_term_to_add_eV": {"r²SCAN+rVV10": -0.03}}], "rate_constants": {"about": "log₁₀ of rates in s⁻¹ over one saddle at one site, by harmonic transition-state theory. Each takes its method's energies, and r²SCAN+rVV10's quantum vibrations of the atoms that the zero-point terms cover, with those under 50 cm⁻¹ raised to that. The spread is that of the methods with dispersion. It isn't the whole error, since tunnelling, other paths, anharmonic motion and the other atoms' entropy are left out. None is given where a barrier is too low for the theory, or from a molecule that the method binds by under 3kT. They haven't been checked against measurements, and aren't rates of growth or etching.", "tables": [{"of": "From the gas over the saddle. It's for a free site and an ideal gas at 1 Torr, and holds while adsorbed molecules mostly desorb again. None is given where they would mostly fill the site.", "rates": [{"celsius": 150, "log10_per_second": {"r²SCAN+rVV10": -2.3, "HSE06-D3(BJ)": -1.0, "rev-vdW-DF2": -4.3, "RPBE": -14.1, "ωB97M-V": -3.0}, "spread_in_decades": 3.3}, {"celsius": 250, "log10_per_second": {"r²SCAN+rVV10": -1.8, "HSE06-D3(BJ)": -0.7, "rev-vdW-DF2": -3.4, "RPBE": -11.3, "ωB97M-V": -2.4}, "spread_in_decades": 2.7}, {"celsius": 350, "log10_per_second": {"r²SCAN+rVV10": -1.4, "HSE06-D3(BJ)": -0.5, "rev-vdW-DF2": -2.8, "RPBE": -9.4, "ωB97M-V": -1.9}, "spread_in_decades": 2.3}]}, {"of": "From the path's start over the saddle. The molecule can desorb instead, so this doesn't rank gases by how readily they react.", "rates": [{"celsius": 150, "log10_per_second": {"r²SCAN+rVV10": 4.7, "HSE06-D3(BJ)": 4.7, "rev-vdW-DF2": 3.9, "RPBE": null, "ωB97M-V": 4.1}, "spread_in_decades": 0.8}, {"celsius": 250, "log10_per_second": {"r²SCAN+rVV10": 6.0, "HSE06-D3(BJ)": 6.0, "rev-vdW-DF2": 5.3, "RPBE": null, "ωB97M-V": 5.5}, "spread_in_decades": 0.7}, {"celsius": 350, "log10_per_second": {"r²SCAN+rVV10": 6.9, "HSE06-D3(BJ)": 6.9, "rev-vdW-DF2": 6.3, "RPBE": null, "ωB97M-V": 6.5}, "spread_in_decades": 0.6}]}, {"of": "Backwards from the path's end over the saddle. The molecule can desorb instead, so this doesn't rank gases by how readily they react.", "rates": [{"celsius": 150, "log10_per_second": {"r²SCAN+rVV10": -2.1, "HSE06-D3(BJ)": -1.8, "rev-vdW-DF2": -1.4, "RPBE": null, "ωB97M-V": -2.7}, "spread_in_decades": 1.3}, {"celsius": 250, "log10_per_second": {"r²SCAN+rVV10": 0.5, "HSE06-D3(BJ)": 0.8, "rev-vdW-DF2": 1.1, "RPBE": null, "ωB97M-V": 0.1}, "spread_in_decades": 1.0}, {"celsius": 350, "log10_per_second": {"r²SCAN+rVV10": 2.3, "HSE06-D3(BJ)": 2.5, "rev-vdW-DF2": 2.8, "RPBE": null, "ωB97M-V": 2.0}, "spread_in_decades": 0.8}]}]}, "states": {"about": "All of these are r²SCAN+rVV10's, unless a key names another method. An atom's number is its place in the cell, and a bonded neighbour is any atom within about 1.3 times the sum of the covalent radii, which at a saddle can be a mere contact. Energies count from the surface before the step, with any arriving gas far away. An imaginary wavenumber is from DFT's curvature along a direction that the optimiser's model gave, so its size is a lower limit. A slab's gap and edges are those of the whole thin slab at its k-points, surface states and underside included, so they aren't the material's own. Where a molecule has no bound empty level, its LUMO is a state of its box. The dipole is the whole cell's, and is positive where its positive end is on top.", "in_order": [{"state": "the surface before the step", "is": "a minimum", "lengths_Å": {"F87–Ca16": 2.35}, "bonded_neighbours_Å": {"Ca16": "F64 2.33, F84 2.35, F65 2.35, F67 2.35, F96 2.35, F87 2.35, F86 2.35", "F87": "Ca34 2.35, Ca16 2.35, Ca24 2.35"}, "bader_charges_e": {"Ca16": 1.7, "F87": -0.85}, "gap_eV": {"r²SCAN+rVV10": 7.54, "HSE06-D3(BJ)": 8.63}, "band_edges_from_the_vacuum_eV": {"r²SCAN+rVV10": {"highest_filled": -8.5, "lowest_empty": -0.96}, "HSE06-D3(BJ)": {"highest_filled": -9.57, "lowest_empty": -0.93}}, "dipole_e_Å": 0.02}, {"state": "the arriving gas", "is": "a molecule of SiC₂H₇Cl", "lengths_Å": {"Si109–Cl111": 2.07}, "bonded_neighbours_Å": {"Si109": "H110 1.48, C112 1.86, C116 1.86, Cl111 2.07", "Cl111": "Si109 2.07"}, "bader_charges_e": {"Si109": 2.92, "Cl111": -0.8}, "homo_lumo_gap_eV": {"r²SCAN+rVV10": 7.35, "HSE06-D3(BJ)": 7.63}}, {"state": "the path's start", "is": "a minimum", "energy_eV": -0.42, "lengths_Å": {"Cl111–Ca16": 3.07, "Si109–F87": 3.23, "Si109–Cl111": 2.09, "F87–Ca16": 2.39}, "bonded_neighbours_Å": {"Ca16": "F65 2.36, F84 2.36, F96 2.37, F67 2.37, F86 2.37, F64 2.38, F87 2.39, Cl111 3.07", "F87": "Ca34 2.33, Ca24 2.34, Ca16 2.39", "Si109": "H110 1.48, C116 1.85, C112 1.86, Cl111 2.09", "Cl111": "Si109 2.09, Ca16 3.07"}, "bader_charges_e": {"Ca16": 1.7, "F87": -0.85, "Si109": 2.91, "Cl111": -0.79, "sum over the atoms from the gas": 0.02}, "gap_eV": {"r²SCAN+rVV10": 6.87, "HSE06-D3(BJ)": 7.44}, "dipole_e_Å": 0.33}, {"state": "the saddle", "is": "a saddle", "energy_eV": 0.14, "lengths_Å": {"Cl111–Ca16": 2.86, "Si109–F87": 1.84, "Si109–Cl111": 2.29, "F87–Ca16": 2.75}, "angles_deg": {"Si109–Cl111–Ca16": 96, "F87–Ca16–Cl111": 56, "Cl111–Si109–F87": 79, "Ca16–F87–Si109": 112}, "imaginary_wavenumber_per_cm": 66, "bonded_neighbours_Å": {"Ca16": "F65 2.31, F96 2.31, F86 2.33, F84 2.34, F67 2.37, F64 2.39, F87 2.75, Cl111 2.86", "F87": "Si109 1.84, Ca24 2.44, Ca34 2.49, Ca16 2.75", "Si109": "H110 1.53, F87 1.84, C116 1.86, C112 1.88, Cl111 2.29", "Cl111": "Si109 2.29, Ca16 2.86"}, "bader_charges_e": {"Ca16": 1.69, "F87": -0.9, "Si109": 2.96, "Cl111": -0.78}, "gap_eV": {"r²SCAN+rVV10": 5.54, "HSE06-D3(BJ)": 6.15}, "dipole_e_Å": -0.21, "other_bonds_since_the_reactants": "Ca24–H110 formed"}, {"state": "the path's end", "is": "a minimum", "energy_eV": -1.04, "lengths_Å": {"Cl111–Ca16": 2.79, "Si109–F87": 1.63, "Si109–Cl111": 3.74, "F87–Ca16": 5.23}, "bonded_neighbours_Å": {"Ca16": "F65 2.30, F96 2.32, F86 2.32, F64 2.33, F67 2.35, F84 2.36, Cl111 2.79", "F87": "Si109 1.63, Ca24 2.51", "Si109": "H110 1.49, F87 1.63, C116 1.85, C112 1.85", "Cl111": "Ca16 2.79, Ca34 2.81, Ca24 2.88"}, "bader_charges_e": {"Ca16": 1.68, "F87": -0.89, "Si109": 3.02, "Cl111": -0.81}, "gap_eV": {"r²SCAN+rVV10": 6.56, "HSE06-D3(BJ)": 7.23}, "dipole_e_Å": 0.12, "other_bonds_since_the_reactants": "Ca24–Cl111 and Ca34–Cl111 formed, and Ca34–F87 parted"}, {"state": "the surface after the step", "is": "a minimum", "lengths_Å": {"Cl111–Ca16": 2.81}, "bonded_neighbours_Å": {"Ca16": "F65 2.31, F96 2.32, F86 2.32, F64 2.34, F84 2.36, F67 2.36, Cl111 2.81", "Cl111": "Ca16 2.81, Ca34 2.81, Ca24 2.81"}, "bader_charges_e": {"Ca16": 1.68, "Cl111": -0.82}, "gap_eV": {"r²SCAN+rVV10": 6.49, "HSE06-D3(BJ)": 7.16}, "band_edges_from_the_vacuum_eV": {"r²SCAN+rVV10": {"highest_filled": -7.7, "lowest_empty": -1.21}, "HSE06-D3(BJ)": {"highest_filled": -8.34, "lowest_empty": -1.18}}, "dipole_e_Å": -0.22, "other_bonds_since_the_reactants": "Ca24–Cl111 and Ca34–Cl111 formed"}, {"state": "the leaving gas", "is": "a molecule of SiC₂H₇F", "lengths_Å": {"Si109–F87": 1.61}, "bonded_neighbours_Å": {"F87": "Si109 1.61", "Si109": "H110 1.49, F87 1.61, C116 1.85, C112 1.85"}, "bader_charges_e": {"F87": -0.88, "Si109": 3.03}, "homo_lumo_gap_eV": {"r²SCAN+rVV10": 7.66, "HSE06-D3(BJ)": 8.0}}]}, "structures": {"about": "Positions in Å of the reacting groups and the atoms that hold them, with the vacuum along +z. The minima and saddles are r²SCAN+rVV10's. The slab is periodic in its plane, so two bonded atoms may be printed a cell apart.", "the path's start": "Ca16 9.94 9.58 13.11; Ca24 13.27 7.65 13.04; Ca34 13.27 11.50 13.04; F64 9.95 9.57 10.74; F65 7.74 9.57 12.27; F67 11.06 7.66 12.28; F84 11.06 11.49 12.27; F86 8.83 7.62 13.84; F87 12.22 9.58 13.84; F96 8.81 11.54 13.81; Si109 11.24 8.29 16.64; H110 11.25 7.42 15.44; Cl111 9.96 9.88 16.17; C112 10.52 7.40 18.09; H113 10.40 8.08 18.94; H114 9.54 6.98 17.86; H115 11.17 6.58 18.39; C116 12.93 8.97 16.98; H117 13.30 9.53 16.12; H118 12.92 9.64 17.84; H119 13.63 8.16 17.19", "the saddle": "Ca16 9.82 9.60 13.12; Ca24 13.35 7.56 13.06; Ca34 13.31 11.56 13.04; F64 9.92 9.58 10.74; F65 7.69 9.56 12.25; F67 11.11 7.77 12.35; F84 11.11 11.39 12.34; F86 8.81 7.63 13.83; F87 12.38 9.53 14.14; F96 8.73 11.56 13.70; Si109 12.41 9.07 15.92; H110 13.26 7.93 15.37; Cl111 10.48 10.29 15.82; C112 11.64 7.99 17.26; H113 11.16 8.58 18.04; H114 10.88 7.33 16.83; H115 12.42 7.36 17.69; C116 13.62 10.30 16.61; H117 14.23 10.78 15.84; H118 13.12 11.07 17.19; H119 14.32 9.77 17.27", "the path's end": "Ca16 9.85 9.58 13.04; Ca24 13.33 7.56 13.16; Ca34 13.32 11.58 13.05; F64 9.92 9.57 10.72; F65 7.69 9.58 12.24; F67 11.10 7.74 12.33; F84 11.09 11.44 12.28; F86 8.81 7.66 13.83; F87 13.60 6.98 15.59; F96 8.80 11.50 13.82; Si109 12.72 6.74 16.94; H110 13.31 5.51 17.53; Cl111 12.10 9.66 14.70; C112 10.94 6.46 16.50; H113 10.57 7.26 15.86; H114 10.81 5.50 16.00; H115 10.34 6.45 17.41; C116 12.99 8.20 18.04; H117 14.05 8.37 18.21; H118 12.57 9.10 17.59; H119 12.52 8.04 19.01"}, "notes_on_the_results": {"doubts": ["Another proposed path, which might be lower, came to nothing in DFT. The path has a hump, at which no saddle was found.", "One of the potential's lowest adsorbed complexes reacted as DFT relaxed it, by this step or another, so there may be a way with no barrier."]}, "run_times": ["search for a molecule's low forms with the learned potential OrbMol-v2, 2 runs (11 atoms): 16 s each on 8 vCPUs (AMD EPYC).", "search for the step's paths with the learned potential PET-MAD and D3(BJ) (119 atoms): 5,384 s on 16 vCPUs (Intel Xeon).", "r²SCAN+rVV10 relaxation, with the learned potential PET-MAD choosing the steps, 9 runs (108 to 119 atoms): 29 to 398 s each on 16 vCPUs (AMD EPYC, Intel Xeon).", "r²SCAN+rVV10 single point, with a search for lower electronic states, 12 runs (108 to 119 atoms): 55 to 384 s each on 16 vCPUs (AMD EPYC, AMD EPYC 9755, Intel Xeon, Intel Xeon 6975P-C).", "r²SCAN+rVV10 relaxation of a molecule in the DFT code, with the learned potential PET-MAD choosing the steps, 3 runs (11 atoms): 23 to 33 s each on 8 vCPUs (AMD EPYC).", "r²SCAN+rVV10 single point of a molecule in the DFT code, with a search for lower electronic states, 5 runs (11 atoms): 29 to 40 s each on 8 vCPUs (AMD EPYC).", "r²SCAN+rVV10 search for saddles and their ends in the DFT code, with the learned potential PET-MAD choosing the steps (119 atoms): 5,318 s on 16 vCPUs (AMD EPYC).", "rev-vdW-DF2 single point of a molecule in the DFT code, with a search for lower electronic states, 4 runs (11 atoms): 20 to 29 s each on 8 vCPUs (AMD EPYC).", "RPBE single point of a molecule in the DFT code, with a search for lower electronic states, 4 runs (11 atoms): 12 to 18 s each on 8 vCPUs (AMD EPYC).", "HSE06-D3(BJ) single point of a molecule in the DFT code, with a search for lower electronic states, 4 runs (11 atoms): 26 to 41 s each on 8 vCPUs (AMD EPYC, AMD EPYC 9755).", "ωB97M-V single point of a molecule in the DFT code, with a search for lower electronic states, 2 runs (11 atoms): 90 to 158 s each on 8 vCPUs (AMD EPYC, AMD EPYC 9755).", "rev-vdW-DF2 single point, with a search for lower electronic states, 3 runs (108 atoms): 33 to 65 s each on 16 vCPUs (AMD EPYC).", "RPBE single point, with a search for lower electronic states, 3 runs (108 atoms): 27 to 44 s each on 16 vCPUs (AMD EPYC, Intel Xeon).", "HSE06-D3(BJ) single point, with a search for lower electronic states (108 atoms): 25 s on one H200.", "ωB97M-V single point, with a search for lower electronic states, 2 runs (108 atoms): 35 to 44 s each on one H200.", "rev-vdW-DF2 single points on 4 structures in the DFT code, with a search for lower electronic states (119 atoms): 477 s on 16 vCPUs (Intel Xeon).", "RPBE single points on 4 structures in the DFT code, with a search for lower electronic states (119 atoms): 248 s on 16 vCPUs (Intel Xeon 6975P-C).", "HSE06-D3(BJ) single points on 4 structures in the DFT code, with a search for lower electronic states (119 atoms): 60 s on one H100.", "ωB97M-V single points on 4 structures in the DFT code, with a search for lower electronic states (119 atoms): 175 s on one H100.", "r²SCAN+rVV10 force constants by finite differences in the DFT code, 5 runs (108 to 119 atoms): 258 to 2,722 s each on 16 vCPUs (AMD EPYC, Intel Xeon).", "r²SCAN+rVV10 force constants by finite differences in the DFT code, 2 runs (11 atoms): 246 to 513 s each on 8 vCPUs (AMD EPYC, Intel Xeon).", "search for bound states with the learned potential PET-MAD and D3(BJ) (119 atoms): 285 s on 16 vCPUs (AMD EPYC).", "HSE06-D3(BJ) single point, with a search for lower electronic states (108 atoms): 13 s on one H100.", "search for low forms with the learned potential PET-MAD and D3(BJ) (108 atoms): 1,207 s on 16 vCPUs (Intel Xeon).", "HSE06-D3(BJ) single point, with a search for lower electronic states (108 atoms): 501 s on 16 vCPUs (Intel Xeon).", "ωB97M-V single point, with a search for lower electronic states (108 atoms): 1,072 s on 16 vCPUs (AMD EPYC).", "r²SCAN+rVV10 relaxation of a molecule in the DFT code, with the learned potential OrbMol-v2 choosing the steps, 2 runs (11 atoms): 19 to 21 s each on 16 vCPUs (AMD EPYC).", "a run of the DFT code that needed more memory, 2 runs (11 atoms): 24 to 42 s each on 8 vCPUs (AMD EPYC).", "ωB97M-V single point of a molecule in the DFT code, with a search for lower electronic states (11 atoms): 19 s on one H100.", "ωB97M-V single point of a molecule in the DFT code, with a search for lower electronic states (11 atoms): 17 s on one H200."]}